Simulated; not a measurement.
{"formula": "EuMgNiH4", "space_group": "P2_13", "property": "effective masses", "method": {"name": "r²SCAN without spin–orbit coupling or phonons, as the bare bands' conductivity masses, averaged over each edge's carriers at 300 K", "program": "The DFT code and BoltzTraP2 26.3.1", "known_error": "We have no test on magnets or on bands as narrow as its holes', whose masses depend strongly on the functional, and whose real carriers often hop as small polarons."}, "notes": ["The distance to the next band is the least at one k-point, among the states within 0.1 eV of the edge.", "A density-of-states mass is that of one band with both spins which would hold as many carriers.", "Spin–orbit coupling on its heavy atoms can change the masses markedly.", "Spin–orbit coupling splits a degenerate valence top, and in our tests on nine cubic crystals made the holes' density-of-states mass 1.8 times lighter.", "The moments are held in their order, which a real crystal may have lost at 300 K. Another order, even of nearly the same energy, can halve or double a heavy mass.", "r²SCAN puts europium's filled 4f states too high, so the holes here may be theirs where a real crystal's aren't.", "Coordinates of k are in the reciprocal axes of the conventional cell.", "The remaining notes are on the crystal's structure and ground state.", "r²SCAN can make the volume of a compound of divalent Eu 5% too small.", "r²SCAN puts europium's filled 4f states too high, so the real gap may be much wider than r²SCAN's.", "r²SCAN can choose the wrong magnetic order, or give one to a crystal that really has none."], "caution": "Some of these results are doubtful; see the notes after them.", "values": {"electron_mass_mₑ": 1.3, "electron_density_of_states_mass_mₑ": 2.6, "effective_density_of_conduction_states_at_300_K_per_cm3": 1.1e+20, "conduction_bottom_at": "near k = (0.44, 0, 0)", "distance_to_the_next_conduction_band_of_its_spin_eV": 0.0, "distance_to_the_conduction_bottom_of_the_other_spin_eV": 0.36, "hole_mass_mₑ": 30, "hole_density_of_states_mass_mₑ": 18, "effective_density_of_valence_states_at_300_K_per_cm3": 2e+21, "valence_top_at": "M", "distance_to_the_next_valence_band_of_its_spin_eV": 0.0, "distance_to_the_valence_top_of_the_other_spin_eV": 1.06}, "structure": {"cell": {"a": 6.781}, "sites": [["Eu", "4a", 0.3454, 0.3454, 0.3454], ["Mg", "4a", 0.6535, 0.6535, 0.6535], ["Ni", "4a", 0.0577, 0.0577, 0.0577], ["H", "4a", 0.9224, 0.9224, 0.9224], ["H", "12b", 0.0475, 0.5751, 0.2346]], "relaxed_in": "r²SCAN", "starting_structure": "a measured one from the Crystallography Open Database"}, "ground_state": {"method": "r²SCAN", "program": "dft", "energy_above_hull_meV_per_atom": 0, "magnetic_order": "ferromagnetic"}, "notes_on_the_results": {"notes": ["Two bands of one spin meet at the valence top.", "The gap of these bands, 0.69 eV, is well under HSE06's, 2.08, so their edges may be other states than the real ones, or have other shapes."]}, "run_times": {"this_property": ["r²SCAN single point with band energies, 6 runs (28 atoms, 128 k-points, spin-polarised): from 18 s (bands at 1 k-point) to 2.1 min (bands at 320 k-points) on 16 vCPUs (AMD EPYC), summing to 8.0 min.", "BoltzTraP2, band interpolation and Boltzmann transport (28 atoms, 35 bands, 359 irreducible k-points): 9 s on 4 vCPUs (Intel Xeon).", "Together these used 2.1 vCPU-hours."]}}